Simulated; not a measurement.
{"material": "amorphous Sn₅₉Hf₂₉In₁₂ oxide", "family": "amorphous oxide semiconductors", "design": {"base": "Sn", "second": "In", "second_percent": 12, "third": "Hf", "third_percent": 29, "fourth": null, "fourth_percent": 0}, "nominal_atomic_percent": {"Hf": 9.86, "In": 4.08, "O": 65.99, "Sn": 20.07}, "method": "One cell of this glass, which learned potentials quenched from the melt and DFT then relaxed. One cell's values scatter about the glass's. Springs kept the hot anions from pairing. So fast a quench leaves more disorder than a real glass has, and the composition may really crystallise or unmix. VASP then calculated the cells in r²SCAN+rVV10 at one k-point, without spin. A cell counts as relaxed if no force is over 0.15 eV/Å. A learned potential proposes how the ions follow a strain or a field, and directions in which it slides are pinned. That can leave one cell's modulus a fifth too high. The moduli are Voigt's averages, an upper bound. Neighbours are counted within 1.32 times the cation's usual distance to its three nearest anions, and their means are over the cations. The mean bond length averages each kind of bond's median. The formation energy is from the elements' crystals and molecules, whose runs had their own cutoff and k-meshes, with no correction. The electrons' responses are plain r²SCAN's. ε∞ is from our DFT code, by perturbation theory on a 3×3×3 mesh, with the cells as VASP had relaxed them. The ions' part of κ is VASP's, with Born charges from a finite field at one k-point. The spectrum is VASP's, of independent electrons on a 3×3×3 mesh, with the empty bands raised by HSE06's shift. Tauc's line is fitted where α is 30,000 to 200,000 per cm, and no gap is given where it ends well below the cells' lowest transitions. The index is at 633 nm, from our DFT code's ε∞, with that spectrum's dispersion.", "check_against_measurements": {"summary": "Against measurements on dense films and bulk glasses of oxides and oxynitrides, this method's mean error, and its root-mean-square error in a change, were: density 1% low and 5% (45 cases); Young's modulus 18% low and 21% (29 cases); index 1% high and 3% (34 cases); dielectric constant κ 3% low and 37% (76 cases); Tauc gap 13% low and 23% (31 cases, and 1 with no value). Over amorphous materials of all sorts, they were 1% high and 2% for 50 bond lengths, and 1% high and 13% for 53 coordination numbers. No formation energy or thermal conductivity was compared. Those cases had ε∞ from VASP's finite field at one k-point, so the index and κ with our DFT code's ε∞ haven't been compared with measurements.", "properties": {"density": {"bar": "met", "least_change_taken_as_resolved": "12%"}, "Young's modulus": {"bar": "missed, with an error in a change of 21% (23% among films), against a bar of 11% and 64% for predicting no change", "least_change_taken_as_resolved": "26%"}, "refractive index": {"bar": "missed, with an error in a change of 4.1% among films, against a bar of 3.5% and 19% for predicting no change", "least_change_taken_as_resolved": "7%"}, "dielectric constant κ": {"bar": "missed, with an error in a change of 37% (45% among films), against a bar of 15% and 90% for predicting no change", "least_change_taken_as_resolved": "57%"}, "mean bond length": {"bar": "missed, with an error in a change of 2.7% among films, against a bar of 2% and 22% for predicting no change", "least_change_taken_as_resolved": "4%"}, "mean coordination number": {"bar": "missed, with an error in a change of 13% (15% among films), against a bar of 10% and 69% for predicting no change", "least_change_taken_as_resolved": "17%"}}}, "atoms_in_the_cell": {"Hf": 10, "In": 4, "O": 66, "Sn": 20}, "density_g_per_cm3": 7.338, "mean_coordination": 6.059, "mean_bond_length_angstrom": 2.092, "formation_energy_ev_per_atom": -2.316, "static_dielectric_constant": 15.863, "refractive_index": 2.095, "tauc_gap_ev": 3.101, "electronic_dielectric_constant": 4.227, "hse06_gap_between_levels_at_gamma_ev": 2.758, "failures": ["It gave no elastic constants. They came out unstable, which this method's noise can cause."], "structure_from_the_learned_potential": {"cubic_cell_side_angstrom": 10.879, "positions_angstrom": {"Hf": [[0.918, 3.243, 5.521], [3.605, 4.79, 10.619], [6.29, 6.293, 6.298], [9.747, 8.345, 7.676], [3.317, 1.649, 9.301], [6.376, 9.663, 6.709], [9.159, 4.394, 7.348], [3.259, 2.469, 2.801], [8.966, 1.159, 6.042], [10.773, 7.939, 2.169]], "In": [[1.183, 5.124, 2.215], [7.757, 0.939, 9.285], [3.582, 5.051, 7.302], [4.629, 5.473, 3.575]], "O": [[9.294, 0.469, 7.871], [6.093, 7.797, 10.46], [3.673, 6.196, 9.112], [9.461, 7.477, 9.529], [7.884, 10.411, 10.802], [10.263, 9.433, 3.577], [0.338, 3.75, 3.661], [8.024, 1.607, 3.673], [5.64, 4.652, 7.475], [9.923, 7.788, 5.793], [5.596, 1.751, 9.68], [3.753, 8.422, 0.162], [4.227, 1.863, 7.444], [6.882, 8.089, 5.42], [7.843, 3.124, 8.657], [8.046, 5.24, 0.182], [7.705, 2.276, 0.747], [5.815, 10.753, 5.06], [5.358, 3.236, 2.743], [10.546, 1.373, 4.606], [8.748, 8.036, 1.218], [1.894, 4.849, 6.215], [0.285, 6.802, 7.957], [3.303, 3.686, 8.968], [1.337, 2.174, 9.793], [8.077, 5.977, 7.217], [0.941, 6.789, 3.562], [0.368, 10.6, 10.344], [4.23, 10.09, 6.819], [1.502, 1.46, 2.291], [3.829, 6.001, 1.596], [5.924, 0.664, 1.651], [6.383, 6.496, 2.426], [1.594, 5.126, 0.103], [7.421, 9.728, 2.956], [1.343, 9.546, 2.013], [2.64, 8.932, 8.857], [3.144, 0.231, 10.694], [8.33, 4.127, 2.962], [9.903, 0.8, 1.975], [2.166, 7.796, 6.099], [7.826, 9.095, 8.325], [9.14, 7.022, 3.452], [10.353, 6.015, 1.32], [10.627, 2.428, 7.004], [5.494, 2.538, 5.461], [4.545, 8.643, 2.873], [4.363, 6.111, 5.563], [5.517, 4.411, 10.868], [2.091, 10.573, 5.165], [6.871, 0.808, 7.335], [10.364, 4.894, 5.852], [8.098, 3.031, 6.011], [2.107, 0.654, 7.846], [9.685, 1.756, 10.017], [10.437, 3.28, 1.148], [3.565, 2.772, 0.764], [0.273, 9.733, 7.602], [6.531, 5.137, 4.664], [2.612, 2.327, 4.963], [3.942, 0.724, 3.538], [5.532, 7.911, 7.579], [2.837, 4.341, 3.247], [0.864, 7.846, 0.242], [8.387, 10.122, 5.769], [10.099, 4.6, 9.197]], "Sn": [[0.396, 1.478, 0.531], [5.075, 7.521, 1.358], [0.165, 6.25, 10.011], [7.942, 0.396, 1.753], [4.384, 8.018, 9.163], [2.025, 9.494, 10.862], [0.713, 6.551, 5.699], [8.93, 3.592, 10.528], [9.722, 2.659, 2.987], [4.011, 0.95, 5.637], [6.866, 3.25, 4.197], [6.057, 2.712, 7.518], [2.207, 9.557, 6.966], [8.562, 8.653, 4.408], [8.288, 6.002, 1.971], [0.232, 0.894, 8.53], [5.69, 2.6, 0.7], [7.97, 8.462, 10.319], [5.432, 10.311, 3.192], [0.896, 10.785, 3.584]]}}, "structure_relaxed_by_dft": {"cubic_cell_side_angstrom": 10.869, "positions_angstrom": {"Hf": [[0.9, 3.232, 5.521], [3.613, 4.792, 10.632], [6.292, 6.298, 6.309], [9.707, 8.364, 7.637], [3.321, 1.663, 9.284], [6.368, 9.652, 6.705], [9.146, 4.395, 7.345], [3.26, 2.476, 2.815], [8.94, 1.152, 6.063], [10.774, 7.931, 2.163]], "In": [[1.163, 5.097, 2.203], [7.746, 0.933, 9.292], [3.578, 5.047, 7.302], [4.603, 5.509, 3.588]], "O": [[9.278, 0.442, 7.888], [6.099, 7.789, 10.448], [3.699, 6.196, 9.121], [9.493, 7.53, 9.51], [7.876, 10.396, 10.809], [10.241, 9.429, 3.551], [0.337, 3.732, 3.659], [8.008, 1.598, 3.67], [5.653, 4.651, 7.473], [9.932, 7.779, 5.765], [5.576, 1.717, 9.682], [3.776, 8.462, 0.173], [4.239, 1.865, 7.435], [6.871, 8.084, 5.412], [7.841, 3.12, 8.638], [8.031, 5.251, 0.164], [7.695, 2.265, 0.749], [5.813, 10.751, 5.058], [5.349, 3.199, 2.744], [10.523, 1.368, 4.613], [8.75, 8.045, 1.221], [1.895, 4.838, 6.2], [0.261, 6.801, 7.915], [3.306, 3.691, 8.962], [1.335, 2.175, 9.772], [8.096, 6.008, 7.208], [0.944, 6.774, 3.55], [0.364, 10.593, 10.335], [4.233, 10.085, 6.825], [1.496, 1.467, 2.299], [3.828, 6.007, 1.568], [5.908, 0.635, 1.652], [6.376, 6.482, 2.414], [1.594, 5.112, 0.085], [7.402, 9.708, 2.966], [1.34, 9.543, 2.009], [2.63, 8.904, 8.846], [3.133, 0.242, 10.683], [8.323, 4.121, 2.955], [9.893, 0.802, 1.966], [2.184, 7.784, 6.078], [7.794, 9.098, 8.327], [9.142, 7.002, 3.444], [10.342, 6.016, 1.297], [10.59, 2.405, 7.004], [5.493, 2.533, 5.449], [4.541, 8.6, 2.907], [4.361, 6.103, 5.583], [5.528, 4.38, 10.858], [2.064, 10.575, 5.168], [6.886, 0.809, 7.31], [10.359, 4.861, 5.844], [8.09, 3.037, 5.997], [2.114, 0.658, 7.836], [9.674, 1.761, 10.017], [10.431, 3.285, 1.153], [3.535, 2.784, 0.766], [0.276, 9.721, 7.584], [6.521, 5.143, 4.661], [2.622, 2.344, 4.955], [3.916, 0.704, 3.536], [5.527, 7.9, 7.573], [2.838, 4.356, 3.246], [0.881, 7.837, 0.248], [8.402, 10.08, 5.794], [10.082, 4.608, 9.19]], "Sn": [[0.406, 1.488, 0.527], [5.079, 7.524, 1.354], [0.18, 6.261, 9.982], [7.932, 0.386, 1.768], [4.385, 8.02, 9.164], [2.029, 9.492, 10.85], [0.719, 6.541, 5.691], [8.916, 3.595, 10.524], [9.707, 2.649, 2.983], [3.999, 0.952, 5.634], [6.856, 3.257, 4.185], [6.064, 2.712, 7.49], [2.21, 9.54, 6.952], [8.556, 8.632, 4.393], [8.283, 5.995, 1.964], [0.236, 0.881, 8.522], [5.673, 2.571, 0.708], [7.972, 8.453, 10.313], [5.41, 10.288, 3.199], [0.881, 10.782, 3.575]]}}, "run_times": ["r²SCAN response to a field in our DFT code, 4 runs (100 atoms): 34 to 42 s each on one H100."]}